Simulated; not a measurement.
{"material": "amorphous SiO₂/largely crystalline HfO₂ with an oxide layer of 75% Ag and 25% Ti", "family": "dipole layers between amorphous silica and largely crystalline hafnia", "design": {"dopant": "Ag", "codopant": "Ti", "share": 25}, "added_cations_1e14_per_cm2": {"Ag": 5.44, "Ti": 1.81}, "method": "Learned potentials made this structure. NEP89 quenched the two films, and PET-MAD relaxed them, and then, with every mass set to 25 u, melted the middle of the stack at 5000 K, held it at 3200 K for 4.5 ps, cooled it to 1400 K in 9 ps and then to 100 K, and relaxed it. r²SCAN at 500 eV (PAW, Γ point, dipole correction) then relaxed it for up to 12 steps, towards 0.12 eV/Å. Atoms tagged 0 stayed where the potentials put them, and those tagged 2 moved as one body. The undoped stacks' and crystalline oxides' values were calculated beforehand in the DFT code, with the same PAW files. A threshold shift is the vacuum step of a blank, which is the same stack with a layer of HfO₂, less this stack's.", "check_against_measurements": "This method missed its check: for six elements, differences between mean shifts were 0.32 V off, where 0.25 was allowed and predicting no change gives 0.44. That supports a large change's direction, and not its size. The other quantities are unchecked. No measured shift was compared for Ag. Measured with Ti alone, in other stacks: about +0.25 V for 1 nm of its oxide (Maeng et al., Applied Physics Letters 96, 082905, 2010).", "limits": "There is no silicon channel, gate metal or fixed charge, and the layer was put at the interface by hand. The potentials have no explicit long-range electrostatics. PET-MAD's energies favour large dipoles more than r²SCAN's do, so it probably exaggerates differences between layers. The slab's free faces can set its gap. The melt's height is fixed by an assumed volume for each oxide, which the added thickness mostly repeats.", "note": "This is one small glass. Its step scatters from glass to glass by 0.6 to 1.2 V, depending on the layer, so only the mean of many is a prediction. A state's shares are as the DFT code divides it among the atoms, and another division would give other shares.", "zero_of_the_shifts": "The blank only adds HfO₂ to HfO₂, which should shift nothing, yet its vacuum step lies 0.26 ± 0.05 V from that of the stack with no layer, for an unknown cause. So the zero of these shifts is unsure by about that much, and those from the blank were mostly more negative than the measured ones.", "threshold_shift_of_all_cells_V": {"mean": -0.882, "standard_error": 0.079, "cells": 122, "mean_from_the_stack_with_no_layer": -0.603}, "r2SCAN": {"vacuum_step_hafnia_less_silica_eV": -0.223, "slab_gap_eV": 2.692, "highest_filled_state_shares": {"O": 0.46, "Si": 0.01, "Hf": 0.02, "Ti": 0.0, "Ag": 0.5}, "lowest_empty_state_shares": {"O": 0.36, "Si": 0.04, "Hf": 0.01, "Ti": 0.02, "Ag": 0.57}, "threshold_shift_V": -0.804, "largest_force_left_eV_per_angstrom": 0.162, "dopants": {"Ag": {"effective_coordination_number": 2.4, "oxygen_bond_angstrom": 2.213, "share_of_its_oxygens_on_Si": 0.64, "share_of_its_oxygens_on_Hf": 0.5}, "Ti": {"effective_coordination_number": 4.28, "oxygen_bond_angstrom": 1.866, "share_of_its_oxygens_on_Si": 0.33, "share_of_its_oxygens_on_Hf": 0.56}}, "Si_O_Si_bridges": 41, "oxygens_on_one_Si": 14, "O_O_bonds": 0}, "structure_from_the_learned_potentials": {"cell_angstrom": [10.5, 10.5, 29.0], "elements": "O Si O Si O O O O O O Si O Si O O O O Si O Si O O O Si O O Si O O O O Si Si Si O O Si O Si O O O O O O O Si Si Si O Si O Si Si O Si O O O O Si O Si Si O O O O O O Si O O Hf O O O O O O O Hf O O Hf O O Hf Hf Hf Hf O O O O O Hf O O O O O Hf O Hf Hf Hf O Hf O Hf Hf O O O Hf O Hf Hf O O O O Hf O O O O O O Hf O O Hf O O Hf O O Hf Hf O O O O Ti O Ag O Ag O O Ag Ag Ag O Ag O Ti", "tags": "100011000101101101011011100110011111000111001110001001111000010000000100112112122211122211122211212112212121122112112112212212222112221121122211111111111111111", "positions_angstrom": [[1.657, 3.437, 10.331], [8.499, 0.38, 6.645], [6.005, 5.307, 8.237], [9.253, 5.872, 7.18], [7.906, 10.38, 12.095], [6.432, 3.653, 10.505], [2.183, 1.842, 8.426], [8.112, 10.235, 8.088], [0.698, 2.908, 6.505], [6.424, 8.822, 9.355], [9.8, 2.844, 7.352], [6.907, 4.345, 15.278], [1.067, 2.079, 9.592], [5.594, 0.103, 7.619], [3.181, 4.886, 17.642], [5.232, 10.192, 12.488], [1.512, 9.627, 8.094], [6.3, 7.579, 10.371], [10.091, 1.973, 8.689], [8.963, 6.704, 10.076], [4.116, 4.235, 9.433], [7.318, 10.379, 5.633], [6.426, 0.753, 10.146], [3.089, 4.136, 10.657], [6.313, 2.042, 12.457], [7.854, 5.862, 6.348], [1.434, 7.113, 6.331], [6.647, 8.122, 11.911], [2.652, 8.212, 10.088], [1.994, 0.681, 6.065], [9.397, 4.352, 7.719], [8.166, 8.74, 12.144], [6.678, 10.409, 16.134], [9.256, 1.606, 16.361], [7.342, 6.452, 16.896], [4.85, 6.918, 10.372], [5.011, 2.874, 6.43], [5.503, 6.865, 6.13], [4.252, 7.87, 6.138], [7.367, 6.391, 10.216], [8.831, 8.303, 13.507], [0.918, 0.953, 10.704], [9.069, 6.907, 8.443], [4.816, 9.271, 5.422], [9.001, 8.262, 10.798], [2.73, 5.66, 11.227], [5.643, 3.419, 11.939], [2.5, 8.381, 8.486], [2.096, 2.129, 6.821], [8.59, 2.023, 6.623], [3.425, 7.156, 11.084], [5.71, 4.23, 5.849], [5.738, 3.947, 9.113], [5.897, 5.252, 14.407], [4.418, 5.293, 15.03], [6.389, 0.559, 11.806], [9.942, 5.744, 10.831], [1.685, 7.072, 7.95], [0.053, 6.23, 6.212], [9.991, 10.393, 6.339], [1.025, 9.971, 6.564], [5.938, 4.669, 12.879], [6.66, 10.376, 8.8], [6.28, 5.552, 6.636], [3.852, 8.416, 7.604], [5.303, 1.534, 5.548], [3.381, 3.003, 6.396], [5.571, 2.79, 7.975], [1.128, 8.597, 5.736], [6.708, 9.402, 14.822], [5.718, 0.02, 5.995], [2.946, 6.941, 5.645], [9.648, 0.721, 17.695], [3.567, 6.432, 16.486], [6.39, 9.242, 21.758], [2.718, 0.592, 14.381], [1.74, 6.328, 15.647], [6.387, 3.995, 21.76], [2.543, 7.982, 17.557], [8.14, 3.669, 23.571], [8.14, 8.92, 23.571], [4.638, 5.109, 22.053], [9.884, 5.753, 17.488], [5.211, 0.444, 16.507], [9.802, 6.224, 19.434], [9.888, 9.243, 21.755], [1.146, 1.226, 23.518], [8.138, 10.358, 22.045], [0.688, 7.607, 16.786], [2.822, 4.193, 19.366], [7.948, 7.7, 15.341], [9.892, 1.268, 21.564], [4.64, 1.226, 23.518], [2.886, 3.996, 21.76], [9.022, 5.95, 14.968], [4.225, 8.367, 15.526], [4.64, 10.357, 22.046], [4.236, 10.087, 19.428], [1.137, 3.667, 23.578], [1.462, 2.64, 19.146], [10.488, 1.3, 15.335], [6.389, 6.519, 21.568], [2.888, 7.773, 23.15], [7.026, 9.408, 17.363], [2.888, 2.52, 23.145], [6.437, 6.248, 18.854], [9.889, 2.522, 23.146], [9.11, 3.18, 16.634], [9.844, 1.591, 19.549], [1.134, 8.92, 23.572], [1.139, 5.107, 22.053], [8.767, 9.158, 18.449], [6.492, 4.309, 18.05], [2.891, 1.273, 21.558], [8.556, 10.454, 19.917], [2.736, 0.989, 19.325], [4.634, 3.667, 23.574], [4.184, 9.281, 17.592], [5.052, 8.56, 13.755], [9.892, 3.992, 21.759], [8.132, 1.23, 23.515], [1.123, 9.117, 15.527], [1.145, 6.479, 23.522], [1.138, 10.359, 22.045], [6.278, 6.867, 14.235], [2.893, 6.523, 21.566], [2.887, 9.247, 21.763], [9.888, 6.518, 21.568], [8.141, 6.478, 23.524], [8.096, 2.508, 19.546], [6.247, 3.231, 19.682], [6.387, 1.269, 21.559], [4.64, 8.916, 23.571], [6.39, 7.77, 23.15], [4.255, 2.529, 19.356], [8.067, 5.159, 19.948], [9.889, 7.775, 23.147], [1.094, 5.243, 19.917], [2.623, 0.286, 17.374], [6.387, 2.521, 23.143], [8.141, 5.108, 22.051], [4.639, 6.476, 23.528], [9.329, 8.524, 16.478], [4.866, 4.995, 19.949], [7.809, 1.039, 15.826], [8.437, 4.932, 16.393], [3.618, 7.726, 12.57], [9.765, 0.481, 13.392], [4.977, 7.34, 17.987], [9.644, 5.718, 12.919], [10.489, 8.026, 18.757], [1.019, 0.176, 19.948], [1.936, 0.779, 12.508], [1.899, 6.003, 13.517], [5.526, 2.746, 16.597], [4.004, 3.312, 11.765], [10.115, 9.905, 9.792], [7.966, 7.559, 19.278], [1.641, 0.282, 15.695]]}, "structure_after_r2SCAN": {"cell_angstrom": [10.5, 10.5, 29.0], "elements": "O Si O Si O O O O O O Si O Si O O O O Si O Si O O O Si O O Si O O O O Si Si Si O O Si O Si O O O O O O O Si Si Si O Si O Si Si O Si O O O O Si O Si Si O O O O O O Si O O Hf O O O O O O O Hf O O Hf O O Hf Hf Hf Hf O O O O O Hf O O O O O Hf O Hf Hf Hf O Hf O Hf Hf O O O Hf O Hf Hf O O O O Hf O O O O O O Hf O O Hf O O Hf O O Hf Hf O O O O Ti O Ag O Ag O O Ag Ag Ag O Ag O Ti", "tags": "100011000101101101011011100110011111000111001110001001111000010000000100112112122211122211122211212112212121122112112112212212222112221121122211111111111111111", "positions_angstrom": [[1.623, 3.498, 10.263], [8.499, 0.38, 6.645], [6.005, 5.307, 8.237], [9.253, 5.872, 7.18], [7.826, 10.452, 11.986], [6.423, 3.676, 10.506], [2.183, 1.842, 8.426], [8.112, 10.235, 8.088], [0.698, 2.908, 6.505], [6.409, 8.83, 9.353], [9.8, 2.844, 7.352], [7.036, 4.48, 15.158], [1.061, 2.106, 9.56], [5.594, 0.103, 7.619], [3.26, 5.053, 17.508], [5.14, 10.222, 12.335], [1.512, 9.627, 8.094], [6.3, 7.59, 10.364], [10.091, 1.973, 8.689], [8.966, 6.752, 10.064], [4.109, 4.246, 9.402], [7.318, 10.379, 5.633], [6.352, 0.816, 10.081], [3.064, 4.165, 10.609], [6.222, 2.068, 12.446], [7.854, 5.862, 6.348], [1.434, 7.113, 6.331], [6.65, 8.157, 11.89], [2.651, 8.228, 10.089], [1.994, 0.681, 6.065], [9.397, 4.352, 7.719], [8.136, 8.864, 12.08], [6.807, 10.542, 15.906], [9.393, 1.74, 16.138], [7.453, 6.582, 16.804], [4.857, 6.918, 10.358], [5.011, 2.874, 6.43], [5.503, 6.865, 6.13], [4.252, 7.87, 6.138], [7.383, 6.414, 10.233], [8.888, 8.419, 13.405], [1.104, 1.02, 10.716], [9.069, 6.907, 8.443], [4.816, 9.271, 5.422], [8.975, 8.33, 10.737], [2.707, 5.687, 11.177], [5.607, 3.461, 11.929], [2.5, 8.381, 8.486], [2.096, 2.129, 6.821], [8.59, 2.023, 6.623], [3.433, 7.162, 11.068], [5.71, 4.23, 5.849], [5.738, 3.947, 9.113], [5.989, 5.369, 14.326], [4.522, 5.421, 14.968], [6.33, 0.612, 11.731], [9.986, 5.832, 10.817], [1.685, 7.072, 7.95], [0.053, 6.23, 6.212], [9.991, 10.393, 6.339], [1.025, 9.971, 6.564], [5.923, 4.742, 12.818], [6.66, 10.376, 8.8], [6.28, 5.552, 6.636], [3.852, 8.416, 7.604], [5.303, 1.534, 5.548], [3.381, 3.003, 6.396], [5.571, 2.79, 7.975], [1.128, 8.597, 5.736], [6.761, 9.565, 14.58], [5.718, 0.02, 5.995], [2.946, 6.941, 5.645], [9.754, 0.879, 17.504], [3.7, 6.601, 16.402], [6.466, 9.431, 21.578], [2.967, 0.954, 14.373], [1.876, 6.509, 15.528], [6.464, 4.184, 21.579], [2.66, 8.171, 17.444], [8.217, 3.858, 23.39], [8.216, 9.109, 23.391], [4.714, 5.298, 21.873], [9.999, 5.887, 17.346], [5.394, 0.573, 16.438], [9.899, 6.411, 19.275], [9.965, 9.432, 21.575], [1.223, 1.416, 23.338], [8.215, 10.547, 21.865], [0.843, 7.81, 16.632], [2.901, 4.369, 19.226], [7.968, 7.882, 15.33], [9.968, 1.458, 21.384], [4.717, 1.416, 23.337], [2.963, 4.185, 21.58], [9.107, 6.148, 14.881], [4.343, 8.519, 15.428], [4.717, 10.546, 21.866], [4.349, 10.279, 19.317], [1.214, 3.856, 23.398], [1.547, 2.816, 18.981], [10.64, 1.433, 15.144], [6.466, 6.708, 21.388], [2.965, 7.962, 22.97], [7.242, 9.414, 17.009], [2.965, 2.709, 22.965], [6.543, 6.399, 18.749], [9.966, 2.712, 22.966], [9.242, 3.312, 16.436], [9.934, 1.767, 19.364], [1.211, 9.109, 23.392], [1.215, 5.296, 21.872], [8.921, 9.324, 18.267], [6.562, 4.464, 17.917], [2.968, 1.462, 21.378], [8.644, 10.619, 19.715], [2.824, 1.182, 19.195], [4.711, 3.856, 23.394], [4.299, 9.452, 17.496], [5.104, 8.628, 13.641], [9.969, 4.181, 21.579], [8.208, 1.419, 23.335], [1.379, 9.35, 15.379], [1.222, 6.668, 23.342], [1.214, 10.548, 21.864], [6.383, 6.97, 14.151], [2.97, 6.712, 21.385], [2.964, 9.436, 21.583], [9.965, 6.708, 21.388], [8.217, 6.668, 23.343], [8.185, 2.679, 19.364], [6.326, 3.375, 19.537], [6.464, 1.458, 21.379], [4.717, 9.106, 23.391], [6.466, 7.96, 22.97], [4.336, 2.704, 19.212], [8.164, 5.343, 19.771], [9.966, 7.964, 22.967], [1.177, 5.421, 19.744], [2.769, 0.479, 17.254], [6.464, 2.711, 22.963], [8.217, 5.298, 21.87], [4.716, 6.665, 23.347], [9.53, 8.685, 16.256], [4.952, 5.177, 19.783], [7.943, 1.162, 15.62], [8.582, 5.076, 16.277], [3.621, 7.726, 12.552], [10.545, -0.534, 13.572], [5.091, 7.518, 17.857], [9.646, 5.818, 12.874], [10.614, 8.198, 18.581], [1.097, 0.351, 19.766], [2.184, 0.964, 12.501], [1.931, 5.932, 13.466], [5.672, 2.898, 16.407], [3.963, 3.365, 11.745], [10.598, 9.718, 10.663], [8.084, 7.751, 19.098], [1.819, 0.571, 15.604]]}, "run_times": ["melt and quench of 2 cells with the learned potential PET-MAD, 64 runs (159 atoms): 2,038 to 5,096 s each on 4 vCPUs (AMD EPYC, Intel Xeon).", "r²SCAN relaxation, 122 runs (159 atoms): 91 to 1,051 s each on 16 vCPUs (AMD EPYC, Intel Xeon).", "HSE06 single point, 4 runs (159 atoms): 439 to 852 s each on 16 vCPUs (AMD EPYC, Intel Xeon)."]}